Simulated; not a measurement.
{"formula": "VFe6Rh", "space_group": "P4/mmm", "property": "relaxed structure and formation energy", "method": {"name": "r²SCAN", "program": "dft", "known_error": "On magnetic metals in our tests, it missed measured formation enthalpies by 0.08 eV per atom and volumes by 2% on average. Its competing phases and elements may have used any of our builds. Put on one zero, their energies agreed within 0.13 meV per atom in nine of ten, but about one magnetic run in fifty ended in another state."}, "notes": ["A learned potential took the relaxation's first steps, and DFT finished it. No distortion of lower symmetry was looked for, except any that an order of spins or orbitals brings, so the crystal may be unstable against one.", "The hull is built from a list of measured and predicted phases of these elements, in the same method. Most of those were relaxed by a learned potential and then loosely by DFT, which in a few left the potential's cell as it was.", "In our tests the cohesive energies of 22 transition metals missed by 0.4 eV per atom on average, and a compound carries its elements' errors in proportion.", "The states at the Fermi level are averaged over about 0.1 eV.", "A label such as Fe1 counts that element's sites, in the structure's order.", "The formation energy is relative to bcc V, ferromagnetic bcc Fe and fcc Rh.", "Our list of phases has no other structure of this formula, so none was compared.", "r²SCAN puts the magnetic metals Cr, Fe and Co too low in energy beside many of their compounds, so one that has been made can seem unstable, most of all where that element is among its competing phases. In our tests, the formation energies of CoSb, Co₂P, Zr₂Co, HfCo₂, FeGe, FeSi and Cr₃Si lay about 0.1 to 0.2 eV per atom above measured ones, but those of Pt's alloys with Cr or Fe (CrPt₃, FePt, FePt₃ and Fe₃Pt) lay about as far below.", "The calculation leaves out spin–orbit coupling, which is strong on Rh, and can change or remove the moments, and with them the order and any gap.", "r²SCAN can give a metal moments that are too large, or that the real one lacks, and can choose the wrong order."], "structure": {"cell": {"a": 4.102, "c": 5.877}, "sites": [["V", "1a", 0, 0, 0], ["Fe", "1b", 0, 0, 0.5], ["Fe", "1c", 0.5, 0.5, 0], ["Fe", "4i", 0, 0.5, 0.2473], ["Rh", "1d", 0.5, 0.5, 0.5]], "relaxed_in": "r²SCAN", "before_relaxation": {"source": "a calculated one from the Open Quantum Materials Database", "space_group": "P4/mmm", "cell": {"a": 4.069, "c": 5.799}, "sites": [["V", "1a", 0, 0, 0], ["Fe", "1b", 0, 0, 0.5], ["Fe", "1c", 0.5, 0.5, 0], ["Fe", "4i", 0, 0.5, 0.2419], ["Rh", "1d", 0.5, 0.5, 0.5]]}}, "values": {"formation_energy_eV_per_atom": -0.119, "energy_above_hull_meV_per_atom": 23, "cohesive_energy_eV_per_atom": 4.88, "band_gap_eV": 0.0, "states_at_fermi_level_per_eV_per_atom": 0.4, "unenhanced_sommerfeld_coefficient_mJ_per_K2_per_mol_of_atoms": 0.93, "density_g_per_cm3": 8.21, "volume_Å3_per_atom": 12.36, "magnetic_order": "ferrimagnetic", "kind_of_order_is_decided_in_this_method": true, "net_moment_μB_per_formula_unit": 14.89, "dimensions_of_bonding": 3, "is_polar": false, "nearest_neighbours_Å": {"Fe–Fe": 2.51, "V–Fe": 2.51, "Fe–Rh": 2.53}, "neighbours": {"V": "14 Fe (8 at 2.51, 4 at 2.90 and 2 at 2.94 Å)", "Fe1": "8 Fe at 2.53 Å, 4 Rh at 2.90 Å and 2 V at 2.94 Å", "Fe2": "8 Fe at 2.51 Å, 4 V at 2.90 Å and 2 Rh at 2.94 Å", "Fe3": "2 V at 2.51 Å, 10 Fe (4 at 2.51 to 2.53 and 6 at 2.90 to 2.97 Å) and 2 Rh at 2.53 Å", "Rh": "14 Fe (8 at 2.53, 4 at 2.90 and 2 at 2.94 Å)"}, "lowest_mixture_of_other_formulas": [{"formula": "VFe7", "space_group": "I4/mmm", "share_of_atoms": 0.6, "formation_energy_eV_per_atom": -0.08, "structure_is_from": "our own calculations"}, {"formula": "Fe3Rh", "space_group": "P4/mmm", "share_of_atoms": 0.3, "formation_energy_eV_per_atom": -0.165, "structure_is_from": "Alexandria"}, {"formula": "VRh", "space_group": "Cmmm", "share_of_atoms": 0.1, "formation_energy_eV_per_atom": -0.442, "structure_is_from": "the Materials Project"}], "energy_above_that_mixture_meV_per_atom": 23}, "run_times": {"relaxation_and_ground_state": ["The learned potential PET-OMat, first guess at the structure, which DFT may not use (8 atoms): 7 s on 4 vCPUs (AMD EPYC).", "r²SCAN single point, 5 runs (8 atoms, spin-polarised): from 22 s (96 k-points) to 7.7 min (490 k-points, light settings) on 4 vCPUs, summing to 11 min.", "r²SCAN relaxation, 3 runs (spin-polarised): from 14 s (8 atoms, 864 k-points, 5 steps) to 28 s (16 atoms, 200 k-points, 8 steps) on 16 vCPUs, summing to 57 s.", "r²SCAN single point, 28 runs (8 atoms): from 14 s (490 k-points, light settings) to 50 s (490 k-points, spin-polarised, light settings) on 4 vCPUs, summing to 13 min.", "r²SCAN single point, 8 runs (16 atoms, spin-polarised): from 10 s (256 k-points, light settings) to 36 s (450 k-points) on 16 vCPUs (AMD EPYC), summing to 2.7 min.", "r²SCAN single point with band energies (8 atoms, 864 k-points, bands at 209 k-points, spin-polarised): 18 s on 16 vCPUs (AMD EPYC).", "Together these used 2.7 vCPU-hours."]}}